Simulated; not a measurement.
{"formula": "Sc2NiGe2", "space_group": "C2/m", "property": "a calculation that gave no result", "of": {"calculation": "magnetocrystalline anisotropy", "settings": {"functional": "r2SCAN", "self-consistent": false}}, "method": {"name": "magnetocrystalline anisotropy, for the crystal as relaxed in r²SCAN", "program": "dft"}, "notes": ["The remaining notes are on the crystal's structure and ground state.", "r²SCAN can give a metal moments that are too large, or that the real one lacks, and can choose the wrong order."], "structure": {"cell": {"a": 9.852, "b": 4.044, "c": 9.604, "beta": 117.56}, "sites": [["Sc", "4i", 0.0058, 0, 0.3296], ["Sc", "4i", 0.1836, 0, 0.1048], ["Ni", "4i", 0.2771, 0, 0.6483], ["Ge", "4i", 0.3514, 0, 0.4328], ["Ge", "4i", 0.4786, 0, 0.1222]], "relaxed_in": "r²SCAN", "starting_structure": "a calculated one from the Open Quantum Materials Database"}, "ground_state": {"method": "r²SCAN", "program": "dft", "energy_above_hull_meV_per_atom": 13, "magnetic_order": "ferromagnetic"}, "notes_on_the_results": {"notes": ["The anisotropy is not settled, since the spins' response to spin–orbit coupling could not be solved."]}, "run_times": {"this_calculation": ["r²SCAN single point with force-theorem magnetic anisotropy, stopped by an error (10 atoms, 288 k-points, spin-polarised): 56 s on 16 vCPUs (AMD EPYC)."]}}